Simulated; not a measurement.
{"formula": "Mg30CrSnO32", "space_group": "P4/mmm", "property": "refractive index and optical absorption", "method": {"name": "r²SCAN+U by independent particles, moved to HSE06's gap, without excitons, local fields, phonons or spin–orbit coupling", "program": "dft", "known_error": "We have no test on magnets, and in our tests on 54 other crystals with direct gaps over 1.2 eV, it missed the refractive index measured below the gap by 3% on average."}, "notes": ["In a magnet one shift for all transitions is crude, and those within an ion's own shell, which colour many such crystals, are missing.", "The onsets share the error of HSE06's gap. In our tests on 44 magnetic insulators of 3d metals, HSE06 missed the measured gap, mostly an edge of absorption, by 0.7 eV on average, and was usually too wide.", "The remaining notes are on the crystal's structure and ground state.", "In our tests on oxides, the gap in r²SCAN with a U missed measured ones by 0.5 eV on average, and was about as often too wide as too narrow.", "r²SCAN+U can choose the wrong magnetic order, or give one to a crystal that really has none."], "values": {"refractive_index_at_long_wavelengths": 1.77, "electronic_permittivity": 3.12, "refractive_index_at_589_nm": 1.8, "refractive_index_at_589_nm_by_polarisation": {"across c": 1.78, "along c": 1.85}, "birefringence_at_long_wavelengths": 0.044, "birefringence_at_589_nm": 0.065, "abbe_number": 26, "onset_of_direct_absorption_at_1_per_μm_eV": 3.47, "onset_above_band_gap_eV": 0.76, "onset_of_direct_absorption_at_10_per_μm_eV": 3.65, "direct_absorption_at_589_nm_per_μm": 0, "efficiency_of_an_ideal_solar_cell_0.5_μm_thick_by_direct_absorption_percent": 1.5}, "structure": {"cell": {"a": 8.522, "c": 8.483}, "sites": [["Mg", "1a", 0, 0, 0], ["Mg", "1b", 0, 0, 0.5], ["Mg", "2e", 0, 0.5, 0.5], ["Mg", "2f", 0, 0.5, 0], ["Mg", "4j", 0.2491, 0.2491, 0], ["Mg", "4k", 0.2455, 0.2455, 0.5], ["Mg", "8s", 0.2493, 0, 0.2494], ["Mg", "8t", 0.2439, 0.5, 0.2457], ["Cr", "1c", 0.5, 0.5, 0], ["Sn", "1d", 0.5, 0.5, 0.5], ["O", "2g", 0, 0, 0.2495], ["O", "2h", 0.5, 0.5, 0.2316], ["O", "4i", 0, 0.5, 0.2481], ["O", "4l", 0.2479, 0, 0], ["O", "4m", 0.2465, 0, 0.5], ["O", "4n", 0.2386, 0.5, 0], ["O", "4o", 0.2296, 0.5, 0.5], ["O", "8r", 0.2505, 0.2505, 0.2502]], "relaxed_in": "r²SCAN+U (U = 1 eV on Cr)", "starting_structure": "a calculated one from the Materials Project"}, "ground_state": {"method": "r²SCAN+U", "program": "dft", "energy_above_hull_meV_per_atom": 87, "magnetic_order": "antiferromagnetic"}, "notes_on_the_results": {"notes": ["Every transition is moved up by 1.28 eV, which makes the least direct gap 2.76 eV, as in HSE06. The band gap in HSE06 is 2.72 eV, and without phonons nothing is absorbed between the two. The calculated cell, of 128 atoms, is nearly 64 copies of a smaller one, whose bands it folds together, so the least direct gap here may be an indirect gap of that smaller cell.", "The transition across r²SCAN+U's least direct gap is forbidden or nearly so: its Kane energy 2|p|²/m is under 0.01 eV. The first transition at that point whose mean Kane energy is 1 eV or more lies 1.56 eV higher.", "Direct absorption that is under 1 per μm, but can still matter in a thick piece, begins at the least direct gap of 2.76 eV.", "Some polarisation reaches 1 per μm at 3.43 eV, and at 3.86 eV all of them do, a spread of 0.43 eV. By axis, it is first reached at 3.86 eV across c and 3.43 eV along c.", "Up to 10 eV, the mean ε₂, smoothed by 0.1 eV, has peaks of 0.95 at 3.7 eV, 1.5 at 4.6 eV and 2.2 at 9.0 eV.", "Sunlight (AM1.5G) offers 3.8 mA/cm² above the band gap of 2.72 eV, of which a film 500 nm thick on a mirror, with no reflection at its front, absorbs 0.7. With only the radiative loss of a perfect absorber with that gap, a film's efficiency would be 1.5%."]}, "run_times": {"this_property": ["HSE06 single point (128 atoms, 4 k-points, spin-polarised): 1.9 min on 32 vCPUs (Intel Xeon).", "r²SCAN+U single point with independent-particle optics (128 atoms, 36 k-points, 18-point k-mesh for the optics, 832 bands, k·p interpolation between the k-points, spin-polarised): 7.1 min on 16 vCPUs (Intel Xeon).", "r²SCAN+U single point with independent-particle optics (128 atoms, 36 k-points, 1 k-point for the optics, 161 empty bands, spin-polarised): 6.8 min on 16 vCPUs (Intel Xeon).", "Together these used 4.7 vCPU-hours."]}}